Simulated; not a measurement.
{"formula": "MnSe2", "space_group": "P-3m1", "property": "magnetocrystalline anisotropy and orbital moments", "method": {"name": "r²SCAN with spin–orbit coupling, in the projected form, by second variation, summed by tetrahedra", "program": "dft", "known_error": "On 20 ferromagnetic metals in our tests, given their measured structures and orders, it had the measured easy direction for 16 and the anisotropy constant within a factor of two for 10, but another order can reverse its sign. r²SCAN has no unique form for spins that can tilt. On 60 random magnets with small cells, in the DFT code but with smearing, older PAW data and coarser k-meshes, the spin–orbit part in its multicollinear form, which we trust less, differed from the projected form's by a median of 21%, and had the other sign for 6. In the projected form, second variation came within 10% of self-consistent runs for 56 of the 58 of those that had both."}, "notes": ["These values belong to the calculated collinear order, which may well not be the real one, and another order would have others.", "The anisotropy field is 2K/M, the magnetic hardness is √(K/μ₀M²), and the bound on the energy product is for a coercivity as large as that field.", "The anisotropy is for 0 K, and includes the dipolar energy. We haven't tested the orbital moments against measurements.", "The remaining notes are on the crystal's structure and ground state.", "Without a U, r²SCAN+rVV10 can turn an insulating sulfide or selenide with moments into a metal, as r²SCAN did GaV₄S₈ in our tests, though most such metals had no gap in HSE06 either.", "r²SCAN+rVV10 can give a metal moments that are too large, or that the real one lacks, and can choose the wrong order.", "r²SCAN's large moments on Mn made several metals' volumes over 5% too large in our tests."], "structure": {"cell": {"a": 3.577, "c": 5.638}, "sites": [["Mn", "1a", 0, 0, 0], ["Se", "2d", "1/3", "2/3", 0.2456]], "relaxed_in": "r²SCAN+rVV10", "starting_structure": "a calculated one from the Open Quantum Materials Database"}, "values": {"anisotropy_constant_MJ_per_m3": 1.7, "anisotropy_energy_meV_per_magnetic_atom": 0.66, "easy_axis": "c", "direction_is_clear_of_the_k_point_error": true, "anisotropy_field_T": 7.6, "magnetic_hardness_parameter": 2.59, "bound_on_the_energy_product_kJ_per_m3": 63, "spin_magnetisation_T": 0.56, "orbital_moments_μB": {"spins along c": {"Mn": 0.029, "Se": 0.017}, "spins along a": {"Mn": 0.026, "Se": 0.015}}}, "measured": ["Measured on MnSe2 (P-3m1): saturation moment per atom 1.3 μB (monolayer, film, approximate, MBE-grown on GaSe-seeded GaAs)."], "ground_state": {"method": "r²SCAN+rVV10", "program": "dft", "energy_above_hull_meV_per_atom": 0, "magnetic_order": "ferromagnetic"}, "notes_on_the_results": {"notes": ["Spin–orbit coupling is added to the collinear state by second variation. In r²SCAN the spin moments within atomic spheres are Mn 3.32, Se −0.17 μB.", "The easy axis is c. Spins at right angles to it, along a, cost 0.66 meV per magnetic atom more, so K = 1.70 MJ/m³, to within about 0.06 from the k-points and how they are summed.", "In meV per magnetic atom, the energy along a less that along c is made of +0.72 from spin–orbit coupling in second variation with smearing, +0.00 from removing the smearing and −0.05 from the dipolar fields between the atoms (without a sample's shape). Half the change in each element's spin–orbit energy is Mn +0.03, Se +0.56. That splits what two elements cause together equally between them, and would add up to the first part if second order were exact.", "Orbital moments are means over a site's atoms, projected on orthogonalised (Löwdin) atomic orbitals, in second variation, and positive where parallel to the atom's spin.", "The dipolar part is summed over the spin density of the run without spin–orbit coupling. It leaves out each atom's field on itself, taking an atom to be all the points that lie nearest to it.", "In its projected form, r²SCAN sees the spin density only along the direction that is being tested, so a tilt of the spins away from that direction has no exchange field.", "The finest k-mesh has 20,412 points. The directions' energies are summed on it by tetrahedra, which have no smearing but converge more slowly with the k-mesh. The density, the spin and orbital moments and the elements' shares have a Gaussian smearing of 0.1 eV. The PAW data and the cutoff, of 528 eV, are the defaults of the DFT code."]}, "run_times": {"this_property": ["r²SCAN single point (3 atoms, 756 k-points, spin-polarised): 15 s on 4 vCPUs (Intel Xeon).", "NumPy and SciPy, dipolar sum over the spin density: 2 s on 4 vCPUs (Intel Xeon).", "r²SCAN single point with force-theorem magnetic anisotropy, continued from the converged state, 2 runs (3 atoms, 756 k-points, spin-polarised): 92 s (6,048-point k-mesh for the non-self-consistent bands) and 2.4 min (20,412-point k-mesh for the non-self-consistent bands) on 4 vCPUs (Intel Xeon).", "Together these used 17 vCPU-minutes."]}}